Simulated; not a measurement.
{"formula": "NaClO4", "space_group": "Pnma", "property": "dielectric response", "method": {"name": "r²SCAN perturbation theory, at 0 K", "program": "dft", "known_error": "In our tests against measurements, in r²SCAN, electronic permittivities of main-group and closed-shell compounds were typically 4% too high (65 crystals)."}, "notes": ["The indices and the reflectance, at normal incidence, hold well below the gap and above the vibrations, and the polarisability is by Clausius and Mossotti's relation. A single permittivity is a mean over directions, and the single index and the reflectance follow from the mean electronic permittivity. The principal indices are listed lowest first, and the birefringence is their spread.", "Tensors have x along a and y in the plane of a and b, and a Born tensor is that of the atom at its site's listed position, with a row for each direction of the field. An element's sites are numbered in the structure's order.", "The listed frequencies are harmonic, at Γ and transverse, with each degenerate set given once, and a negative one is imaginary. Stability away from Γ wasn't calculated.", "The remaining notes are on the crystal's structure and ground state.", "A real form can lie above another if it is made at high pressure or temperature. DFT can also misrank two forms, as r²SCAN puts rutile above anatase, and hcp Co above bcc.", "The gap in r²SCAN is typically 20 to 30% too narrow, by our tests."], "caution": "The crystal's structure or ground state is in some doubt; see the notes after the results.", "values": {"static_permittivity": null, "electronic_permittivity": 2.2, "ionic_permittivity": null, "refractive_index": 1.48, "principal_refractive_indices": [1.475, 1.481, 1.496], "birefringence": 0.021, "reflectance_below_the_gap": 0.038, "electronic_polarisability_Å3_per_formula_unit": 5.21, "static_permittivity_tensor": null, "electronic_permittivity_tensor": [[2.19, 0, 0], [0, 2.24, 0], [0, 0, 2.18]], "born_charges_e": [{"site": "Na", "mean": 1.2, "tensor": [[1.17, 0, -0.24], [0, 1.28, 0], [-0.23, 0, 1.15]]}, {"site": "Cl", "mean": 3.18, "tensor": [[3.15, 0, 0.11], [0, 3.35, 0], [-0.02, 0, 3.05]]}, {"site": "O1", "mean": -1.06, "tensor": [[-1.33, 0, 0.43], [0, -0.74, 0], [0.51, 0, -1.13]]}, {"site": "O2", "mean": -1.07, "tensor": [[-1.46, 0, 0.52], [0, -0.73, 0], [0.52, 0, -1.03]]}, {"site": "O3", "mean": -1.12, "tensor": [[-0.77, 0.01, -0.03], [0.01, -1.58, 0.53], [0, 0.51, -1.02]]}], "infrared_active_frequencies_cm-1": [82, 86, 100, 110, 122, 130, 139, 143, 167, 174, 175, 459, 464, 470, 609, 612, 612, 632, 647, 952, 952, 1080, 1116, 1118, 1155, 1205], "permittivity_that_each_adds": null, "other_optical_frequencies_cm-1": [-36, 39, 52, 54, 88, 91, 102, 106, 110, 112, 116, 124, 127, 129, 132, 141, 144, 148, 154, 155, 160, 203, 448, 450, 458, 468, 480, 606, 616, 620, 622, 623, 631, 644, 954, 954, 1073, 1094, 1094, 1103, 1128, 1138, 1171], "highest_polar_longitudinal_frequency_cm-1": 1224}, "measured": ["Measured on NaClO4 (Cmcm): refractive index 1.46 (at 589 nm, single value).", "Measured on NaClO4 (orthorhombic, Cmcm): refractive index 1.4617 (at 589 nm).", "Measured on NaClO4 (Cmcm): refractive index 1.4617 (at 589 nm, anisotropic crystal).", "Measured on NaClO4 (Cmcm): size of the birefringence 0.012."], "structure": {"cell": {"a": 7.759, "b": 5.467, "c": 7.193}, "sites": [["Na", "4c", 0.2064, 0.25, 0.2074], ["Cl", "4c", 0.0448, 0.25, 0.6765], ["O", "4c", 0.1945, 0.25, 0.5567], ["O", "4c", 0.3888, 0.25, 0.9319], ["O", "8d", 0.0486, 0.0329, 0.7931]], "relaxed_in": "r²SCAN", "starting_structure": "a calculated one from the Materials Project"}, "ground_state": {"method": "r²SCAN", "program": "dft", "energy_above_hull_meV_per_atom": 83, "magnetic_order": "none"}, "notes_on_the_results": {"notes": ["The static permittivity is too unsure to count as a result. A vibration at Γ is imaginary, at 36i cm⁻¹, so in r²SCAN the crystal would distort, unless zero-point motion or heat holds it. The ions' response holds only at a minimum. Moving the atoms along the vibration at 36i cm⁻¹ would lower the space group to P2_1/c. As calculated, the static permittivity would be 4.99 along a, 9.23 along b and 5.98 along c, with a mean of 6.73.", "The lowest optical vibration's kinetic energy is 75% O and 25% Na, and the highest one's 56% O and 44% Cl.", "By site, the lowest vibration's kinetic energy is 34% O3, 25% Na, 25% O2 and 16% O1.", "The structure's symmetry forbids piezoelectricity.", "The remaining notes are on the crystal's structure and ground state.", "Another structure of this formula, a measured one (COD 8103733) in space group Cmcm, lies 17 meV per atom below the crystal."]}, "run_times": {"this_property": ["r²SCAN DFPT Γ-point phonons, permittivity and Born charges with their ground state (24 atoms, 36 k-points, further k-points of its own for the field's response): 51 s on 16 vCPUs (Intel Xeon)."]}}